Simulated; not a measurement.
{"formula": "IrAl", "space_group": "Pm-3m", "property": "Raman spectrum", "method": {"name": "harmonic modes at Γ, from force constants by perturbation theory in r²SCAN", "program": "The DFT code, with our own scripts for the modes and their symmetries", "known_error": "In our tests on 8 metals, half of 23 measured Raman lines were met within 2.1%, but three were 13 to 15% off."}, "notes": ["The k-points can move a metal's low modes far: in our tests a denser mesh raised one by half in one metal, and made a large imaginary one real in another.", "The values leave out spin–orbit coupling."], "structure": {"cell": {"a": 2.993}, "sites": [["Ir", "1a", 0, 0, 0], ["Al", "1b", 0.5, 0.5, 0.5]], "relaxed_in": "r²SCAN", "starting_structure": "a calculated one from the Materials Project"}, "values": {"lines_allowed_by_symmetry": 0, "strongest_line_cm-1": null, "strongest_line_percent_of_area": null, "strongest_line_efficiency_1e-9_per_cm_per_sr": 0, "total_efficiency_1e-9_per_cm_per_sr": 0, "lines": [], "optical_modes_by_where_symmetry_allows_them": {"infrared": "T1u"}}, "ground_state": {"method": "r²SCAN", "program": "dft", "energy_above_hull_meV_per_atom": 0, "magnetic_order": "none"}, "notes_on_the_results": {"notes": ["There is no first-order Raman line. Weaker scattering by pairs of phonons isn't calculated.", "A separate calculation of its harmonic spectrum, by frozen waves, found no imaginary mode at its own wavevectors."]}, "run_times": {"this_property": ["r²SCAN DFPT Γ-point phonons with their ground state (2 atoms, 8,788 k-points): 19 s on 16 vCPUs (Intel Xeon)."]}}